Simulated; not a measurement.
{"formula": "Pd7Bi2Se2", "space_group": "C2/m", "property": "relaxed structure and formation energy", "method": {"name": "r²SCAN", "program": "dft", "known_error": "On compounds other than oxides and halides in our tests, it missed measured formation enthalpies by 0.06 eV per atom and volumes by 1.6% on average. Its competing phases and elements may have used any of our builds. Put on one zero, their energies agreed within 0.13 meV per atom in nine of ten, but about one magnetic run in fifty ended in another state."}, "notes": ["A learned potential took the relaxation's first steps, and DFT finished it. No distortion of lower symmetry was looked for, except any that an order of spins or orbitals brings, so the crystal may be unstable against one.", "The values with spin–orbit coupling rest on a further run, with no atom moved. All the others leave it out. In our tests on four compounds of Pb, formation energies lay 0.12 eV per atom below measured enthalpies on average without the coupling, and 0.03 below with it.", "The hull is built from a list of measured and predicted phases of these elements, in the same method. Most of those were relaxed by a learned potential and then loosely by DFT, which in a few left the potential's cell as it was.", "In our tests the cohesive energies of 22 transition metals missed by 0.4 eV per atom on average, and a compound carries its elements' errors in proportion.", "Without spin–orbit coupling, which lowers free atoms of Tl, Pb, Bi and Po, the cohesive energy is too high.", "The states at the Fermi level are averaged over about 0.1 eV.", "A label such as Pd1 counts that element's sites, in the structure's order.", "The formation energy is relative to fcc Pd (ferromagnetic in r²SCAN, unlike the real metal; the moments lower that metal by about 10 meV per Pd atom), rhombohedral Bi and trigonal Se.", "Our list of phases has no other structure of this formula, so none was compared."], "values": {"formation_energy_eV_per_atom": -0.222, "energy_above_hull_meV_per_atom": 82, "cohesive_energy_eV_per_atom": 3.71, "band_gap_eV": 0.0, "states_at_fermi_level_per_eV_per_atom": 0.38, "unenhanced_sommerfeld_coefficient_mJ_per_K2_per_mol_of_atoms": 0.9, "density_g_per_cm3": 10.41, "volume_Å3_per_atom": 19.15, "magnetic_order": "none", "formation_energy_with_spin_orbit_eV_per_atom": -0.191, "band_gap_with_spin_orbit_eV": 0.0, "states_at_fermi_level_with_spin_orbit_per_eV_per_atom": 0.43, "dimensions_of_bonding": 3, "is_polar": false, "nearest_neighbours_Å": {"Pd–Se": 2.42, "Pd–Bi": 2.73}, "neighbours": {"Pd1": "2 Se at 2.42 Å (180° apart) and 6 Pd (4 at 2.72 and 2 at 2.79 Å)", "Pd2": "1 Se at 2.52 Å, 6 Pd at 2.79 to 3.00 Å and 4 Bi (2 at 2.86 and 2 at 3.51 Å)", "Pd3": "2 Se at 2.51 and 2.85 Å, 5 Pd at 2.72 to 2.96 Å and 2 Bi at 2.73 and 2.82 Å", "Bi": "8 Pd (6 at 2.73 to 2.86 and 2 at 3.51 Å)", "Se": "6 Pd (4 at 2.42 to 2.52 and 2 at 2.85 Å)"}, "lowest_mixture_of_other_formulas": [{"formula": "Pd5Bi2", "space_group": "C2/m", "share_of_atoms": 0.636, "formation_energy_eV_per_atom": -0.256, "structure_is_from": "the Materials Project"}, {"formula": "PdSe", "space_group": "P4_2/m", "share_of_atoms": 0.364, "formation_energy_eV_per_atom": -0.389, "structure_is_from": "the Materials Project"}], "energy_above_that_mixture_meV_per_atom": 82}, "structure": {"cell": {"a": 8.635, "b": 9.054, "c": 5.736, "beta": 110.06}, "sites": [["Pd", "2a", 0, 0, 0], ["Pd", "4i", 0.1755, 0, 0.508], ["Pd", "8j", 0.1703, 0.2525, 0.1783], ["Bi", "4h", 0, 0.2694, 0.5], ["Se", "4i", 0.2737, 0, 0.9746]], "relaxed_in": "r²SCAN", "before_relaxation": {"source": "a calculated one from the Alexandria database", "space_group": "C2/m", "cell": {"a": 8.85, "b": 9.103, "c": 5.701, "beta": 110.46}, "sites": [["Pd", "2a", 0, 0, 0], ["Pd", "4i", 0.1745, 0, 0.5106], ["Pd", "8j", 0.1699, 0.2534, 0.1779], ["Bi", "4h", 0, 0.2713, 0.5], ["Se", "4i", 0.2724, 0, 0.9827]]}}, "notes_on_the_results": {"notes": ["No lower state came from starting with parallel spins."]}, "run_times": {"relaxation_and_ground_state": ["The learned potential PET-MAD, first guess at the structure, which DFT may not use (11 atoms): 14 s on 4 vCPUs (AMD EPYC).", "r²SCAN single point, 2 runs (11 atoms): 18 s (45 k-points, spin-polarised) and 34 s (175 k-points, light settings) on 4 vCPUs (Intel Xeon).", "r²SCAN single point, 3 runs (11 atoms): from 15 s (432 k-points) to 19 s (175 k-points, spin-polarised, light settings) on 16 vCPUs (Intel Xeon), summing to 50 s.", "r²SCAN relaxation (11 atoms, 200 k-points, 5 steps): 21 s on 16 vCPUs (Intel Xeon).", "r²SCAN single point with band energies (11 atoms, 245 k-points, bands at 298 k-points): 32 s on 16 vCPUs (Intel Xeon).", "r²SCAN single point with density of states (11 atoms, 96 k-points, 768-point k-mesh for the density of states): 12 s on 16 vCPUs (Intel Xeon).", "r²SCAN+SOC single point with density of states (11 atoms, 96 k-points, 768-point k-mesh for the density of states): 99 s on 16 vCPUs (Intel Xeon).", "Together these used 61 vCPU-minutes."]}}